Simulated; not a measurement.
{"material": "amorphous SiO₂/largely crystalline HfO₂ with an oxide layer of 75% Ti and 25% Eu", "family": "dipole layers between amorphous silica and largely crystalline hafnia", "design": {"dopant": "Eu", "codopant": "Ti", "share": 75}, "added_cations_1e14_per_cm2": {"Eu": 1.81, "Ti": 5.44}, "method": "Learned potentials made this structure. NEP89 quenched the two films, and PET-MAD relaxed them, and then, with every mass set to 25 u, melted the middle of the stack at 5000 K, held it at 3200 K for 4.5 ps, cooled it to 1400 K in 9 ps and then to 100 K, and relaxed it. r²SCAN in VASP at 420 eV (PAW, Γ point, dipole correction) then relaxed it for up to 12 steps, towards 0.12 eV/Å. Atoms tagged 0 stayed where the potentials put them, and those tagged 2 moved as one body. A threshold shift is the vacuum step of a blank, which is the same stack with a layer of HfO₂, less this stack's. The learned potential is poor for open 4f shells, so it melted Y in place of Eu, and only the DFT relaxation tells the two apart. There Eu is trivalent, with its 4f electrons held in the core, so their levels are left out of the gap. Our DFT code has no PAW file of Eu, Gd or Yb with 4f in the core, so VASP calculated these cells. The undoped ones are our DFT code's.", "check_against_measurements": "This method missed its check: for six elements, differences between mean shifts were 0.32 V off, where 0.25 was allowed and predicting no change gives 0.44. That supports a large change's direction, and not its size. The other quantities are unchecked. No measured shift was compared for Eu. Measured with Ti alone, in other stacks: about +0.25 V for 1 nm of its oxide (Maeng et al., Applied Physics Letters 96, 082905, 2010).", "limits": "There is no silicon channel, gate metal or fixed charge, and the layer was put at the interface by hand. The potentials have no explicit long-range electrostatics. PET-MAD's energies favour large dipoles more than r²SCAN's do, so it probably exaggerates differences between layers. The slab's free faces can set its gap. The melt's height is fixed by an assumed volume for each oxide, which the added thickness mostly repeats.", "note": "This is one small glass. Its step scatters from glass to glass by 0.6 to 1.2 V, depending on the layer, so only the mean of many is a prediction. A state's shares are of its weight inside VASP's PAW spheres, and another division would give other shares.", "zero_of_the_shifts": "The blank only adds HfO₂ to HfO₂, which should shift nothing, yet its vacuum step lies 0.26 ± 0.05 V from that of the stack with no layer, for an unknown cause. So the zero of these shifts is unsure by about that much, and those from the blank were mostly more negative than the measured ones. This layer's mean shift is negative from the blank and positive from the stack with no layer, so the calculation doesn't show which way it moves a threshold.", "threshold_shift_of_all_cells_V": {"mean": -0.197, "standard_error": 0.057, "cells": 125, "mean_from_the_stack_with_no_layer": 0.061}, "r2SCAN": {"vacuum_step_hafnia_less_silica_eV": -1.422, "slab_gap_eV": 3.271, "highest_filled_state_shares": {"O": 0.91, "Si": 0.0, "Hf": 0.04, "Eu": 0.0, "Ti": 0.04}, "lowest_empty_state_shares": {"O": 0.08, "Si": 0.0, "Hf": 0.04, "Eu": 0.01, "Ti": 0.87}, "threshold_shift_V": -0.484, "largest_force_left_eV_per_angstrom": 0.239, "dopants": {"Eu": {"effective_coordination_number": 4.18, "oxygen_bond_angstrom": 2.262, "share_of_its_oxygens_on_Si": 0.4, "share_of_its_oxygens_on_Hf": 0.4}, "Ti": {"effective_coordination_number": 4.23, "oxygen_bond_angstrom": 1.868, "share_of_its_oxygens_on_Si": 0.29, "share_of_its_oxygens_on_Hf": 0.67}}, "Si_O_Si_bridges": 43, "oxygens_on_one_Si": 10, "O_O_bonds": 0}, "structure_from_the_learned_potentials": {"cell_angstrom": [10.5, 10.5, 29.0], "elements": "O O O O O Si O Si O O O O Si O Si O Si O Si O O O O Si O Si Si Si O Si O O O Si O Si Si O Si Si O O Si O O Si O Si O O O O O O O Si Si O O O O Si O O O O O O Si O O Si O Hf O O O O Hf Hf O O Hf O O Hf O O Hf O Hf O O O O O Hf O Hf O O O O O O O Hf O O O Hf Hf Hf O O Hf O Hf Hf O O O Hf Hf Hf O O O O O O Hf Hf Hf O O Hf O O O O O O Hf Eu O O Ti Ti O Ti Ti Ti O Ti O O O O O O O Eu O O O O", "tags": "00010111010101100110000000010110111000000010110111001100010111111011110112222121121122112121222212112222122121122112121222111122211211121111121211111111111111111111111", "positions_angstrom": [[1.98, 3.914, 7.972], [7.871, 2.614, 8.089], [5.545, 5.747, 6.593], [5.256, 8.576, 10.521], [4.013, 0.08, 6.013], [3.131, 2.348, 12.132], [3.655, 4.918, 10.585], [2.173, 4.937, 11.317], [9.98, 6.447, 5.212], [5.88, 3.129, 10.559], [4.756, 4.007, 8.361], [9.566, 9.752, 11.154], [0.583, 4.335, 8.701], [7.48, 9.454, 9.677], [4.5, 9.806, 11.342], [0.914, 9.46, 8.951], [7.845, 2.907, 6.474], [2.092, 3.605, 12.276], [1.944, 0.096, 9.586], [8.814, 4.104, 5.953], [8.344, 1.584, 5.639], [6.611, 7.559, 8.271], [1.002, 4.284, 5.558], [5.262, 9.753, 6.629], [1.362, 9.98, 6.437], [8.335, 0.04, 6.161], [10.143, 5.045, 6.052], [9.901, 0.842, 11.21], [5.351, 8.254, 6.006], [8.678, 2.165, 13.704], [2.664, 0.985, 12.815], [2.798, 0.661, 8.265], [9.746, 1.334, 12.766], [8.334, 8.752, 10.891], [4.624, 2.709, 12.77], [9.176, 7.733, 5.85], [5.084, 4.227, 6.792], [10.095, 8.07, 7.147], [2.203, 3.553, 6.383], [0.196, 9.522, 7.502], [6.27, 3.27, 6.224], [4.989, 9.603, 8.216], [5.911, 2.182, 11.915], [9.394, 0.018, 7.416], [8.751, 1.736, 10.447], [4.43, 3.618, 9.918], [2.123, 1.965, 6.078], [1.689, 6.602, 13.888], [7.436, 8.679, 12.261], [6.537, 6.18, 11.58], [6.756, 10.362, 6.501], [8.835, 9.25, 5.232], [4.388, 8.962, 12.751], [5.497, 0.609, 11.497], [10.26, 2.956, 8.874], [2.582, 0.539, 6.666], [6.294, 7.138, 6.723], [3.082, 9.993, 10.577], [7.734, 7.048, 6.042], [3.033, 6.468, 14.778], [8.332, 4.477, 10.079], [8.054, 5.783, 11.077], [9.598, 3.472, 14.288], [1.972, 6.207, 12.31], [0.89, 0.983, 10.514], [10.331, 5.324, 7.654], [3.444, 2.384, 10.459], [1.011, 4.964, 10.149], [8.715, 2.989, 9.423], [7.308, 2.427, 12.731], [3.7, 4.014, 5.975], [6.09, 8.814, 9.145], [5.223, 1.626, 20.181], [1.77, 7.246, 22.261], [5.268, 0.563, 23.788], [0.02, 0.876, 21.962], [5.267, 3.37, 23.726], [2.119, 9.795, 19.827], [8.771, 1.996, 22.256], [3.348, 0.96, 19.472], [4.516, 2.56, 15.707], [1.768, 0.563, 23.784], [3.405, 4.343, 19.79], [4.221, 10.019, 15.551], [5.271, 8.623, 23.734], [5.271, 7.247, 22.265], [0.41, 8.049, 18.098], [10.476, 5.619, 17.178], [3.521, 9.911, 23.36], [1.55, 7.35, 20.171], [0.022, 9.913, 23.358], [4.516, 9.874, 18.956], [3.519, 0.877, 21.968], [8.77, 5.81, 23.786], [5.265, 5.809, 23.788], [7.024, 8.655, 21.783], [0.216, 9.221, 19.728], [0.02, 6.129, 21.966], [7.165, 8.036, 19.221], [6.135, 8.279, 17.307], [1.768, 5.809, 23.781], [3.519, 6.13, 21.966], [1.766, 3.37, 23.721], [7.019, 6.131, 21.973], [0.124, 9.926, 16.153], [3.513, 3.399, 21.771], [0.017, 4.659, 23.35], [7.284, 6.086, 18.388], [0.019, 8.65, 21.78], [1.293, 4.561, 19.59], [10.428, 2.898, 19.591], [3.516, 4.66, 23.352], [5.268, 1.995, 22.259], [7.725, 4.836, 15.419], [7.817, 9.895, 19.366], [7.021, 9.913, 23.364], [0.567, 5.504, 14.475], [1.768, 1.995, 22.252], [7.157, 4.506, 19.615], [1.773, 8.621, 23.73], [8.768, 3.371, 23.725], [0.015, 3.401, 21.768], [3.599, 6.213, 16.677], [0.52, 4.019, 16.006], [0.065, 6.101, 19.135], [9.056, 7.464, 20.05], [7.018, 3.404, 21.773], [7.02, 0.88, 21.974], [8.771, 8.622, 23.738], [10.485, 0.509, 18.764], [1.444, 2.145, 15.69], [7.018, 4.66, 23.357], [6.936, 1.147, 19.227], [3.454, 8.081, 19.421], [8.649, 2.043, 20.146], [8.774, 0.564, 23.785], [7.097, 6.683, 16.233], [1.769, 2.076, 20.191], [5.288, 4.712, 20.135], [9.242, 4.637, 19.686], [6.147, 0.748, 17.387], [3.528, 8.653, 21.778], [3.672, 2.884, 18.463], [8.771, 7.249, 22.266], [6.619, 2.771, 16.147], [10.373, 2.767, 17.542], [6.301, 7.264, 14.367], [10.011, 8.122, 16.42], [0.642, 0.909, 17.077], [3.485, 8.149, 17.377], [3.097, 2.576, 16.639], [6.027, 7.64, 12.68], [4.995, 9.696, 17.086], [7.056, 3.062, 18.293], [9.072, 5.384, 14.227], [8.506, 8.121, 17.276], [2.476, 0.866, 17.563], [3.349, 6.046, 18.743], [1.203, 8.123, 14.102], [9.008, 7.051, 15.102], [5.34, 7.572, 20.101], [2.434, 4.389, 16.547], [2.714, 9.761, 14.091], [8.048, 1.591, 15.053], [5.389, 5.603, 16.48], [8.696, 7.193, 10.499], [8.817, 5.46, 12.481]]}, "structure_after_r2SCAN": {"cell_angstrom": [10.5, 10.5, 29.0], "elements": "O O O O O Si O Si O O O O Si O Si O Si O Si O O O O Si O Si Si Si O Si O O O Si O Si Si O Si Si O O Si O O Si O Si O O O O O O O Si Si O O O O Si O O O O O O Si O O Si O Hf O O O O Hf Hf O O Hf O O Hf O O Hf O Hf O O O O O Hf O Hf O O O O O O O Hf O O O Hf Hf Hf O O Hf O Hf Hf O O O Hf Hf Hf O O O O O O Hf Hf Hf O O Hf O O O O O O Hf Eu O O Ti Ti O Ti Ti Ti O Ti O O O O O O O Eu O O O O", "tags": "00010111010101100110000000010110111000000010110111001100010111111011110112222121121122112121222212112222122121122112121222111122211211121111121211111111111111111111111", "positions_angstrom": [[1.98, 3.914, 7.972], [7.871, 2.614, 8.089], [5.545, 5.747, 6.593], [5.233, 8.524, 10.508], [4.013, 0.08, 6.013], [3.13, 2.351, 12.064], [3.688, 4.919, 10.554], [2.196, 4.954, 11.249], [9.98, 6.447, 5.212], [5.895, 3.066, 10.521], [4.756, 4.007, 8.361], [9.585, 9.673, 11.021], [0.583, 4.335, 8.701], [7.44, 9.479, 9.658], [4.45, 9.749, 11.344], [0.914, 9.46, 8.951], [7.845, 2.907, 6.474], [2.124, 3.636, 12.235], [1.95, 0.083, 9.567], [8.814, 4.104, 5.953], [8.344, 1.584, 5.639], [6.611, 7.559, 8.271], [1.002, 4.284, 5.558], [5.262, 9.753, 6.629], [1.362, 9.98, 6.437], [8.335, 0.04, 6.161], [10.143, 5.045, 6.052], [9.897, 0.763, 11.111], [5.351, 8.254, 6.006], [8.689, 1.954, 13.608], [2.648, 0.974, 12.69], [2.798, 0.661, 8.265], [9.739, 1.105, 12.695], [8.313, 8.716, 10.82], [4.626, 2.695, 12.694], [9.176, 7.733, 5.85], [5.084, 4.227, 6.792], [10.095, 8.07, 7.147], [2.203, 3.553, 6.383], [0.196, 9.522, 7.502], [6.27, 3.27, 6.224], [4.989, 9.603, 8.216], [5.898, 2.101, 11.864], [9.394, 0.018, 7.416], [8.756, 1.723, 10.426], [4.453, 3.607, 9.9], [2.123, 1.965, 6.078], [1.736, 6.405, 13.777], [7.418, 8.623, 12.191], [6.531, 6.138, 11.47], [6.756, 10.362, 6.501], [8.835, 9.25, 5.232], [4.307, 8.884, 12.714], [5.462, 0.543, 11.464], [10.26, 2.956, 8.874], [2.582, 0.539, 6.666], [6.294, 7.138, 6.723], [3.062, 9.938, 10.541], [7.734, 7.048, 6.042], [3.16, 6.155, 14.476], [8.273, 4.479, 9.922], [8.032, 5.763, 10.93], [9.664, 3.24, 14.08], [1.946, 6.274, 12.157], [0.889, 0.978, 10.467], [10.331, 5.324, 7.654], [3.434, 2.389, 10.399], [1.01, 4.968, 10.126], [8.714, 2.978, 9.399], [7.293, 2.289, 12.705], [3.7, 4.014, 5.975], [6.067, 8.805, 9.14], [5.22, 1.24, 19.784], [1.765, 6.837, 21.827], [5.263, 0.154, 23.355], [0.015, 0.467, 21.528], [5.262, 2.961, 23.292], [2.112, 9.405, 19.418], [8.766, 1.587, 21.822], [3.333, 0.576, 19.102], [4.522, 2.182, 15.354], [1.763, 0.154, 23.35], [3.406, 3.996, 19.417], [4.177, 9.839, 15.312], [5.267, 8.214, 23.301], [5.266, 6.838, 21.831], [0.473, 7.677, 17.618], [10.42, 5.128, 16.838], [3.516, 9.503, 22.926], [1.534, 6.964, 19.74], [0.017, 9.505, 22.924], [4.489, 9.509, 18.587], [3.515, 0.468, 21.534], [8.766, 5.402, 23.352], [5.26, 5.4, 23.354], [7.019, 8.246, 21.349], [0.225, 8.796, 19.294], [0.015, 5.72, 21.532], [7.166, 7.724, 18.878], [6.184, 7.946, 17.023], [1.764, 5.401, 23.348], [3.515, 5.721, 21.532], [1.761, 2.961, 23.287], [7.014, 5.722, 21.539], [0.162, 9.762, 15.651], [3.508, 2.991, 21.337], [0.012, 4.25, 22.917], [7.338, 5.786, 18.056], [0.015, 8.241, 21.346], [1.298, 4.218, 19.208], [10.431, 2.59, 19.229], [3.511, 4.251, 22.918], [5.264, 1.586, 21.825], [7.754, 4.648, 15.037], [7.798, 9.569, 19.004], [7.016, 9.504, 22.93], [0.654, 5.232, 14.227], [1.764, 1.586, 21.819], [7.15, 4.231, 19.295], [1.768, 8.212, 23.296], [8.764, 2.962, 23.291], [0.01, 2.992, 21.334], [3.732, 5.833, 16.334], [0.595, 3.675, 15.644], [0.048, 5.73, 18.716], [9.091, 7.125, 19.628], [7.013, 2.995, 21.339], [7.015, 0.472, 21.541], [8.767, 8.213, 23.304], [10.453, 0.069, 18.371], [1.504, 1.789, 15.307], [7.013, 4.252, 22.923], [6.958, 0.832, 18.866], [3.453, 7.708, 19.002], [8.7, 1.658, 19.748], [8.77, 0.155, 23.352], [7.201, 6.453, 15.926], [1.74, 1.688, 19.782], [5.274, 4.374, 19.792], [9.237, 4.297, 19.35], [6.154, 0.433, 17.076], [3.524, 8.244, 21.345], [3.688, 2.526, 18.129], [8.766, 6.84, 21.832], [6.58, 2.729, 15.845], [10.438, 2.421, 17.194], [6.255, 7.16, 14.242], [10.104, 7.969, 15.947], [0.615, 0.636, 16.763], [3.57, 7.755, 16.989], [3.12, 2.239, 16.312], [5.962, 7.588, 12.563], [5.065, 9.402, 16.762], [7.051, 2.773, 18.017], [9.167, 5.175, 13.961], [8.573, 7.864, 16.872], [2.451, 0.532, 17.223], [3.371, 5.676, 18.363], [1.149, 7.827, 14.298], [9.048, 6.846, 14.735], [5.327, 7.206, 19.704], [2.509, 4.063, 16.184], [2.444, 9.81, 14.097], [8.116, 1.392, 14.976], [5.523, 5.195, 16.173], [8.663, 7.179, 10.371], [8.911, 5.33, 12.223]]}, "run_times": ["melt and quench of 2 cells with the learned potential PET-MAD, 64 runs (167 atoms): 2,162 to 5,588 s each on 4 vCPUs (AMD EPYC, Intel Xeon).", "r²SCAN relaxation in VASP, 128 runs (167 atoms): 905 to 18,581 s each on 16 vCPUs (AMD EPYC, Intel Xeon).", "HSE06 single point in VASP, 4 runs (167 atoms): 1,545 to 2,309 s each on 16 vCPUs (AMD EPYC)."]}